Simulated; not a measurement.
{"formula": "RbLiThSe3", "space_group": "Cmcm", "property": "band gap", "method": {"name": "HSE06, without phonons or spin–orbit coupling, but for the values that name the coupling", "program": "dft", "known_error": "In our tests on 150 semiconductors to which it gave 1 to 4 eV, HSE06 missed the measured gap by 0.3 eV on average, and was up to about 1 eV too narrow in ionic ones."}, "notes": ["HSE06's band edges were sought on its k-mesh, at points where the ground state's bands lie at or near their edges, and where its own levels pointed to a narrower gap. So a place that symmetry doesn't fix is usually taken from those bands, and is only rough.", "The change that spin–orbit coupling makes to the gap is from HSE06 made self-consistent with it.", "In our tests on 16 gaps under 4 eV, HSE06 with the coupling was 0.2 eV narrower than measured on average, and it can be 1 eV narrower in an ionic crystal.", "Coordinates of k are in the reciprocal axes of the conventional cell."], "values": {"band_gap_eV": 3.18, "gap_type": "indirect, but nearly direct", "valence_top_at": "near k = (0, 1, 0.13)", "conduction_bottom_at": "zone-boundary point k = (0, 1, 0)", "least_direct_gap_eV": 3.19, "least_direct_gap_at": "zone-boundary point k = (0, 1, 0)", "band_gap_with_spin_orbit_eV": 3.11, "gap_type_with_spin_orbit": "indirect", "least_direct_gap_with_spin_orbit_eV": 3.18}, "structure": {"cell": {"a": 4.328, "b": 14.543, "c": 11.193}, "sites": [["Rb", "4c", 0, 0.2586, 0.25], ["Li", "4c", 0, 0.5387, 0.25], ["Th", "4a", 0, 0, 0], ["Se", "4c", 0, 0.9439, 0.25], ["Se", "8f", 0, 0.3728, 0.5555]], "relaxed_in": "r²SCAN+rVV10", "starting_structure": "a calculated one from the Open Quantum Materials Database"}, "ground_state": {"method": "r²SCAN+rVV10", "program": "dft", "energy_above_hull_meV_per_atom": 0, "band_gap_eV": 2.8, "band_gap_with_spin_orbit_eV": 2.76, "magnetic_order": "none"}, "notes_on_the_results": {"notes": ["At their nearest, the two edges' k-points lie 0.07 Å⁻¹ apart."]}, "run_times": {"this_property": ["HSE06 single point with band energies, 2 runs (12 atoms): 15 s (12 k-points, bands at 2 k-points) and 16 s (24 k-points, bands at 8 k-points) on 16 vCPUs.", "HSE06+SOC single point with band energies (12 atoms, 12 k-points, bands at 2 k-points): 57 s on 16 vCPUs (AMD EPYC).", "Together these used 23 vCPU-minutes."]}}